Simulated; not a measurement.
{"formula": "TlAsS2", "space_group": "P2_1/c", "property": "relaxed structure and ground state", "method": {"name": "r²SCANh", "program": "dft", "in_general": "The crystal is relaxed with density functional theory in a plane-wave PAW code, using r²SCANh, a hybrid of r²SCAN with a tenth of exact exchange, with spin. DFT starts from a learned potential's guess (PET-MAD or PET-OMat) where that lies near the starting structure, and from the starting structure too where the guess goes far. A few collinear magnetic orders are tried wherever a moment survives, and the relaxation keeps the starting symmetry unless such an order lowers it. All this is at 0 K, for perfectly ordered crystals, without zero-point energy, spin–orbit coupling, a Hubbard U or long-range dispersion forces. Here r²SCAN relaxes each crystal first and searches its magnetic orders. r²SCANh then relaxes it again on a coarser k-mesh, and its energy is corrected to the usual mesh by the change that r²SCAN shows between the two. That leaves an error of about 2 meV per atom in an insulator, and up to 20 in a metal. Where both functionals give a crystal no moments and a gap of over 0.15 eV, and r²SCAN shows that the coarser mesh displaces its structure, that is corrected in the same way.", "caveats": ["Spin–orbit coupling, which is left out, may narrow this gap. In our tests on 202 insulators with thallium, pooled over methods from PBE and r²SCAN to hybrids and G₀W₀, it took 0.15 eV off the gap in the median, and up to 1.0."]}, "values": {"volume_Å3_per_atom": 27.19, "density_g_per_cm3": 5.24, "formation_energy_eV_per_atom": -0.336, "band_gap_eV": 2.46, "least_direct_gap_eV": 2.54, "magnetic_order": "none"}, "structure": {"cell": {"a": 6.221, "b": 11.459, "c": 12.623, "beta": 104.76}, "sites": [["Tl", "4e", 0.1582, 0.1826, 0.0536], ["Tl", "4e", 0.2656, 0.557, 0.8939], ["As", "4e", 0.229, 0.6642, 0.1993], ["As", "4e", 0.4689, 0.0897, 0.8606], ["S", "4e", 0.1897, 0.5574, 0.6502], ["S", "4e", 0.2744, 0.0358, 0.6852], ["S", "4e", 0.2825, 0.6866, 0.3753], ["S", "4e", 0.4283, 0.2132, 0.3277]], "relaxed_in": "r²SCANh", "starting_structure": "a measured one from the Crystallography Open Database", "before_relaxation": {"space_group": "P2_1/c", "cell": {"a": 6.114, "b": 11.313, "c": 12.296, "beta": 104.21}, "sites": [["Tl", "4e", 0.1628, 0.1879, 0.0523], ["Tl", "4e", 0.2644, 0.5557, 0.8989], ["As", "4e", 0.227, 0.6649, 0.1948], ["As", "4e", 0.466, 0.0863, 0.8647], ["S", "4e", 0.188, 0.557, 0.651], ["S", "4e", 0.271, 0.039, 0.683], ["S", "4e", 0.285, 0.689, 0.378], ["S", "4e", 0.425, 0.212, 0.333]]}}, "measured": ["Measured at an unlisted temperature: a = 6.114 Å, b = 11.313 Å, c = 12.296 Å and β = 104.21° (Balić-Žunić et al., Neues Jahrbuch für Mineralogie, Abhandlungen 168, 213, 1995; COD 9011731). The relaxed volume is 5.5% larger. In the measured cell, the relaxed fractional coordinates put every atom within 0.08 Å of its measured place."], "notes_on_the_results": {"notes": ["Relaxed TlAsS₂: space group P2_1/c, 32 atoms in the primitive cell, 27.19 Å³ per atom, 5.24 g/cm³", "Neighbours: Tl1 has 5 S at 2.99 to 3.46 Å [1 more S at 3.62 Å]. Tl2 has 5 S at 2.95 to 3.43 Å and 1 Tl at 3.66 Å [1 more S at 3.81 Å]. As1 and As2 have 3 S at 2.18 to 2.32 Å [AsS₃ trigonal pyramid]. S1 and S3 have 1 As at 2.18 to 2.19 Å and 3 Tl at 2.95 to 3.36 Å. S2 and S4 have 2 As at 2.30 to 2.32 Å (102 to 104° apart) and 2 Tl at 3.26 to 3.46 Å. The shortest Tl–As distance is 3.63 Å.", "DFT ends in this structure both from the starting structure and from a learned potential's guess. Those two relaxations were in r²SCAN, from whose result r²SCANh went on.", "Formation energy: −0.336 eV per atom, from hcp Tl (space group P6_3/mmc), grey As (space group R-3m) and orthorhombic S₈ (space group Fddd).", "Magnetism: no moments.", "r²SCAN had relaxed the crystal to 27.13 Å³ per atom.", "Band gap (r²SCANh): 2.46 eV, indirect, from a point near k = (0.44, 0, −0.5) to Γ. The least direct gap is 2.54 eV, at a point near k = (0.43, 0.13, 0.25). Spin–orbit coupling, which is left out, may narrow this gap. In our tests on 202 insulators with thallium, pooled over methods from PBE and r²SCAN to hybrids and G₀W₀, it took 0.15 eV off the gap in the median, and up to 1.0. On this structure r²SCAN's gap is 1.96 eV, and its least direct gap is 2.04 eV. Here k is in the reciprocal axes of the conventional cell."]}, "run_times": {"this_calculation": ["The learned potential PET-MAD, first guess at the structure, which DFT may not use (32 atoms): 12 s on 4 vCPUs (Intel Xeon).", "r²SCAN single point, 3 runs (32 atoms): from 22 s (54 k-points) to 34 s (12 k-points, spin-polarised) on 16 vCPUs, summing to 79 s.", "r²SCAN single point (32 atoms, 6 k-points): 21 s on 4 vCPUs (Intel Xeon).", "r²SCAN relaxation, 4 runs (32 atoms): from 20 s (8 k-points, 6 steps) to 43 s (12 k-points, 9 steps) on 16 vCPUs (Intel Xeon), summing to 2.0 min.", "r²SCANh relaxation (32 atoms, 6 k-points, 6 steps): 2.1 min on 32 vCPUs (AMD EPYC).", "r²SCAN single point with band energies, 3 runs (32 atoms, 12 k-points): from 26 s (bands at 63 k-points) to 45 s (bands at 53 k-points) on 16 vCPUs, summing to 1.7 min.", "r²SCANh single point with band energies (32 atoms, 8 k-points, bands at 6 k-points): 35 s on 32 vCPUs (AMD EPYC).", "Together these used 2.8 vCPU-hours."]}}